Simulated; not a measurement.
{"property": "core-level binding energies and their shifts (XPS)", "surface": "amorphous InGaZnO₄ with 6.9 OH per nm²", "species": "BCl3 (boron trichloride), adsorbed whole. Its B is bonded to 1 O of the surface; 1 of its Cl is bonded to 1 Zn of the surface. It accepts 2 hydrogen bonds. Within the slab 3 Zn–O and 1 O–H bonds opened and 1 Ga–O, 1 Zn–O and 1 O–H bonds formed.", "structure_from": "r²SCAN+rVV10 in our DFT code relaxed it, after a search with a learned potential. It's the lowest structure found in which the adsorbate stays whole, and its reactions, which may lead lower, weren't searched for. In that functional it lies at -2.42 eV from the clean slab and the free adsorbate.", "series": ["Core levels after adsorption of chlorinating gases on amorphous InGaZnO₄ with 6.9 OH per nm², changing the gas", "Core levels after adsorption of the compounds MCl3 on amorphous InGaZnO₄ with 6.9 OH per nm², changing the central atom M", "Core levels after adsorption of BCl3 on hydroxylated amorphous oxides, changing the oxide"], "slab": "The slab was cut from a glass that the learned potential PET-MAD-S 1.6 quenched from the melt, and that r²SCAN+rVV10 relaxed to zero stress. Its lower part is held, and carries three split water molecules. That potential placed the water, and annealed the slab, and r²SCAN+rVV10 then chose among several forms. Here its cell has 55 O, 12 Zn, 12 In, 12 Ga, 14 H, B and 3 Cl in all, on 1.16 nm², which makes 0.86 of the added species per nm². This is one patch of 1.2 nm² of one glass, whose sites differ from each other and from other patches'. The clean face is metastable, as a rearranged form of a slab of 105 atoms lies about 0.4 eV lower in r²SCAN+rVV10.", "definition": "A binding energy is the energy that takes one electron out of that atom's core shell, with the other electrons relaxed and the nuclei held, as in the main line of an X-ray photoelectron spectrum (XPS). It counts from the clean face's vacuum level, with the substrate's own lines held where they are on the clean face, as spectra are aligned in practice. A measured spectrum counts from the sample's Fermi level, and so lies several eV lower, so it's the distances between the lines here, the substrate's included, that compare with one. A shift is this line less the other, so that a positive one is a higher binding energy. Its initial-state part is the change in the depth of the shell's Kohn–Sham level without a hole, and its final-state part is the rest, which is negative where the hole is better screened. Satellites, multiplets and vibrations are left out.", "method": "Plane-wave PAW DFT in VASP 6.6.1, in r²SCAN, HSE06 and PBEsol, all on that one structure, with a cutoff of 450 eV, real-space projectors, Gaussian smearing of 0.05 eV, the Γ point, and the Coulomb kernel cut off across the vacuum. The PAW files are O, Zn, In_d, Ga_d, H, B and Cl_GW. Each energy is the difference of two self-consistent total energies, with and without the hole (ΔSCF). The hole is spherical and has no spin, and the rest of the core is frozen. The runs have no spin. The electron leaves the slab. Our own classical correction turns the thin slab, with a hole in every cell, into a thick solid with one hole. It treats the hole as a charge in a layered dielectric (after Komsa and Pasquarello, Phys. Rev. Lett. 110, 095505, 2013), whose permittivity is the slab's own answer to a field in r²SCAN. With a hole the bands' fillings are held, with few or no empty bands, so VASP's warnings of too few bands and of their order are expected. The energy is minimised until a step gains under 3 meV, or for at most 16 steps (twice, if those still gain over 30), in PBEsol from the ground state's orbitals, and then in each other functional from the last one's. That aims at the state which grows out of the ground state, though where the hole pulls an empty level down, electrons can drift into it. Charges are Bader's, from critic2, and count the hole's own. They're only a rough guide to a shift, since a hole makes its atom's basin swell, and the border between two atoms of one element moves easily. So a species' gain of Bader electrons overstates what the hole draws from the slab, most of all where its atom is bonded to the surface. A bond here is a distance within about 0.4 Å of the sum of two covalent radii.", "scale": "The calculation gives only differences, so each functional is made to match one measured line of each element, which no shift depends on: B 1s at 199.98 eV in BCl3 gas (as given by Beach, 1985); Cl 2p3/2 at 207.39 eV in HCl gas (as given by Beach, 1985); Zn 2p3/2 at 1021.8 eV from the Fermi level in zinc (as given by the X-Ray Data Booklet), with HSE06 made to match r²SCAN on ZnMe2 gas instead; O 1s at 539.9 eV in H2O gas (as given by Ozaki et al., 2016); Ga 2p3/2 at 1116.4 eV from the Fermi level in gallium (as given by the X-Ray Data Booklet), with HSE06 made to match r²SCAN on GaMe3 gas instead; In 3d5/2 at 443.9 eV from the Fermi level in indium (as given by the X-Ray Data Booklet), with HSE06 made to match r²SCAN on InMe3 gas instead. ", "known_errors": "Our lab check was on OH, water and small molecules on oxides, half of them on TiO₂. r²SCAN missed 14 measured shifts between two lines of one element in one sample by 0.30 eV on average, or 11% of their mean size (HSE06 by 0.31 eV and PBEsol by 0.29 eV), and by 1.1 at most, and had the right sign in 14 of the 14 of 0.2 eV or more. It missed 4 distances between lines of unlike elements by 0.34 eV on average, or 0.16% (HSE06 by 0.26 eV and PBEsol by 0.53 eV), and by 0.5 at most. That met our own marks. It had no case like this one, with such a species on this sort of substrate, so these values' errors may be larger. The scale of Zn, Ga and In is set in a metallic crystal, and carries over to other materials less well. On such scales r²SCAN's binding energies of gases were off from measurements by -0.1 to +0.1 eV for Sn, -1.2 to -0.3 eV for Ti, -1.1 to -0.3 eV for Cr, +0.3 to +0.4 eV for Fe and +0.2 to +0.9 eV for Co (at most 0.3%), and no other element was tested. A distance between such a line and another element's has that error too, and shifts between like compounds should be surer. On the molecules by which we chose the PAW files, r²SCAN's shifts differed on average from those of all-electron PySCF, whose whole core relaxes, by 0.10 eV for B (3%; 5 molecules; 0.12 eV in the final-state part alone), 0.09 eV for Cl (3%; 7 molecules; 0.03 eV in the final-state part alone), 0.14 eV for Zn (6%; 3 molecules; 0.29 eV in the final-state part alone), 0.03 eV for O (2%; 8 molecules; 0.05 eV in the final-state part alone), 0.04 eV for Ga (2%; 4 molecules; 0.29 eV in the final-state part alone) and 0.04 eV for In (2%; 3 molecules; 0.08 eV in the final-state part alone). In tests on a few insulators and semiconductors, a line moved by 0.03 eV on average and 0.16 at most with the holes twice as far apart, at the same coverage (21 holes, in PBEsol); by 0.03 eV on average and 0.10 at most with a thicker slab (9 holes, in PBEsol); by 0.01 eV on average and 0.08 at most with a finer k-mesh (15 holes, in PBEsol); by 0.03 eV on average and 0.13 at most with a cutoff of 600 eV and exact projectors (9 holes, in r²SCAN). Between our thin slabs of one compound, the distance of the substrate's own lines from each other varies by up to about 0.4 eV (0.7 in SrTiO₃). No shift of a surface species from a free molecule was checked against measurements, and such a one also has the error of the face's vacuum level. The lines are for this coverage, and include the field of the species in the other cells. In three PBEsol tests outside metals, a quarter of the coverage moved a line by 0.14 to 0.37 eV, or 14 to 27% of the species' change to the vacuum level. A line also depends on its structure: bonds 0.02 Å shorter moved one molecule's Hf 4f by 0.22 eV.", "not_calculated": "The lines of 2 further sorts of atom in or beside the species.", "substrate": {"about": "Its own lines are of a hole on one atom near the clean slab's middle, which is only 5 Å under its outermost atoms, moved by their initial-state shifts to the mean of that element's atoms there.", "binding_energy_eV": {"In 3d5/2": {"r²SCAN": 448.97, "HSE06": 449.05, "PBEsol": 448.82}, "Ga 2p3/2": {"r²SCAN": 1121.72, "HSE06": 1121.84, "PBEsol": 1121.49}, "Zn 2p3/2": {"r²SCAN": 1025.85, "HSE06": 1025.97, "PBEsol": 1025.75}, "O 1s": {"r²SCAN": 534.55, "HSE06": 534.54, "PBEsol": 534.64}}, "standard_deviation_of_those_atoms'_levels_in_r²SCAN_eV": {"In": 0.35, "Ga": 0.36, "Zn": 0.21, "O": 0.43}, "electronic_permittivity_in_the_slab's_middle_in_r²SCAN": 4.0, "change_of_the_vacuum_level_from_the_clean_face's_in_r²SCAN_eV": 0.48}, "lines": [{"line": "B 1s", "atom": "B1", "which_is": "B in BCl3, bonded to 3 Cl, and to O of the surface", "atoms_like_it_with_itself": 1, "bond_lengths_ang": {"Cl": [1.82, 1.93, 2.01], "surface O": [1.37]}, "height_over_the_clean_face's_outermost_heavy_atom_ang": -0.4, "binding_energy_eV": {"r²SCAN": 197.5, "HSE06": 197.51, "PBEsol": 197.45}, "shifts": [{"from": "free BCl3's B bonded to 3 Cl", "eV": {"r²SCAN": -2.48, "HSE06": -2.47, "PBEsol": -2.53}, "initial-state_part_in_r²SCAN_eV": -1.16, "final-state_part_in_r²SCAN_eV": -1.32}], "in_r²SCAN": {"bader_charge_without_and_with_the_hole_e": [2.13, 1.11], "species'_gain_of_bader_electrons_with_the_hole": 0.5, "correction_for_the_hole's_images_already_included_eV": 2.79}}, {"line": "Cl 2p3/2", "atom": "Cl2", "which_is": "Cl in BCl3, bonded to B, and to Zn of the surface", "atoms_like_it_with_itself": 1, "bond_lengths_ang": {"B": [2.01], "surface Zn": [2.42]}, "height_over_the_clean_face's_outermost_heavy_atom_ang": -1.3, "binding_energy_eV": {"r²SCAN": 204.0, "HSE06": 204.04, "PBEsol": 203.94}, "shifts": [{"from": "free BCl3's Cl bonded to B", "eV": {"r²SCAN": -2.88, "HSE06": -2.86, "PBEsol": -2.92}, "initial-state_part_in_r²SCAN_eV": -1.0, "final-state_part_in_r²SCAN_eV": -1.88}], "in_r²SCAN": {"bader_charge_without_and_with_the_hole_e": [-0.66, 0.01], "species'_gain_of_bader_electrons_with_the_hole": 0.23, "correction_for_the_hole's_images_already_included_eV": 2.68}}, {"line": "Cl 2p3/2", "atom": "Cl3", "which_is": "Cl in BCl3, bonded to B", "atoms_like_it_with_itself": 1, "bond_lengths_ang": {"B": [1.82]}, "height_over_the_clean_face's_outermost_heavy_atom_ang": 1.3, "binding_energy_eV": {"r²SCAN": 204.07, "HSE06": 204.1, "PBEsol": 204.01}, "shifts": [{"from": "free BCl3's Cl bonded to B", "eV": {"r²SCAN": -2.81, "HSE06": -2.79, "PBEsol": -2.86}, "initial-state_part_in_r²SCAN_eV": -1.57, "final-state_part_in_r²SCAN_eV": -1.24}], "in_r²SCAN": {"bader_charge_without_and_with_the_hole_e": [-0.73, 0.04], "species'_gain_of_bader_electrons_with_the_hole": 0.16, "correction_for_the_hole's_images_already_included_eV": 2.98}}, {"line": "Cl 2p3/2", "atom": "Cl4", "which_is": "Cl in BCl3, bonded to B", "atoms_like_it_with_itself": 1, "bond_lengths_ang": {"B": [1.93]}, "hydrogen_bonds": ["accepted from O, 2.55 Å from the H", "accepted from O, 2.30 Å from the H"], "height_over_the_clean_face's_outermost_heavy_atom_ang": -0.4, "binding_energy_eV": {"r²SCAN": 204.11, "HSE06": 204.14, "PBEsol": 204.04}, "shifts": [{"from": "free BCl3's Cl bonded to B", "eV": {"r²SCAN": -2.77, "HSE06": -2.75, "PBEsol": -2.82}, "initial-state_part_in_r²SCAN_eV": -1.17, "final-state_part_in_r²SCAN_eV": -1.6}], "in_r²SCAN": {"bader_charge_without_and_with_the_hole_e": [-0.72, 0.01], "species'_gain_of_bader_electrons_with_the_hole": 0.18, "correction_for_the_hole's_images_already_included_eV": 2.79}}, {"line": "Zn 2p3/2", "atom": "Zn5", "which_is": "surface Zn bonded to 3 O, and to Cl of the species", "atoms_like_it_with_itself": 1, "bond_lengths_ang": {"O": [1.86, 1.93, 2.03], "species Cl": [2.42]}, "height_over_the_clean_face's_outermost_heavy_atom_ang": -3.4, "binding_energy_eV": {"r²SCAN": 1026.34, "HSE06": 1026.47, "PBEsol": 1026.2}, "shifts": [{"from": "the substrate's own line", "eV": {"r²SCAN": 0.49, "HSE06": 0.5, "PBEsol": 0.46}, "initial-state_part_in_r²SCAN_eV": 0.48, "final-state_part_in_r²SCAN_eV": 0.01}], "in_r²SCAN": {"bader_charge_without_and_with_the_hole_e": [1.27, 1.85], "correction_for_the_hole's_images_already_included_eV": 2.51}}, {"line": "O 1s", "atom": "O6", "which_is": "surface O bonded to 2 Zn, and to B of the species", "atoms_like_it_with_itself": 1, "bond_lengths_ang": {"Zn": [1.94, 2.0], "species B": [1.37]}, "hydrogen_bonds": ["accepted from O, 2.04 Å from the H"], "height_over_the_clean_face's_outermost_heavy_atom_ang": -1.2, "binding_energy_eV": {"r²SCAN": 536.01, "HSE06": 535.98, "PBEsol": 536.07}, "shifts": [{"from": "the substrate's own line", "eV": {"r²SCAN": 1.46, "HSE06": 1.45, "PBEsol": 1.42}, "initial-state_part_in_r²SCAN_eV": 0.56, "final-state_part_in_r²SCAN_eV": 0.9}], "in_r²SCAN": {"bader_charge_without_and_with_the_hole_e": [-1.48, -0.89], "correction_for_the_hole's_images_already_included_eV": 2.7}}, {"line": "Ga 2p3/2", "atom": "Ga7", "which_is": "surface Ga bonded to 5 O", "atoms_like_it_with_itself": 1, "bond_lengths_ang": {"O": [1.86, 1.9, 1.97, 2.01, 2.01]}, "height_over_the_clean_face's_outermost_heavy_atom_ang": -4.4, "binding_energy_eV": {"r²SCAN": 1121.93, "HSE06": 1122.08, "PBEsol": 1121.7}, "shifts": [{"from": "the substrate's own line", "eV": {"r²SCAN": 0.21, "HSE06": 0.24, "PBEsol": 0.21}, "initial-state_part_in_r²SCAN_eV": 0.07, "final-state_part_in_r²SCAN_eV": 0.14}], "in_r²SCAN": {"bader_charge_without_and_with_the_hole_e": [1.92, 2.3], "correction_for_the_hole's_images_already_included_eV": 2.46}}, {"line": "O 1s", "atom": "O8", "which_is": "surface O bonded to 2 H and In", "atoms_like_it_with_itself": 1, "bond_lengths_ang": {"H": [0.98, 1.0], "In": [2.22]}, "hydrogen_bonds": ["donated to Cl, 2.30 Å from the H", "donated to O, 1.72 Å from the H"], "height_over_the_clean_face's_outermost_heavy_atom_ang": 0.2, "binding_energy_eV": {"r²SCAN": 538.51, "HSE06": 538.57, "PBEsol": 538.3}, "shifts": [{"from": "the substrate's own line", "eV": {"r²SCAN": 3.97, "HSE06": 4.04, "PBEsol": 3.66}, "initial-state_part_in_r²SCAN_eV": 2.11, "final-state_part_in_r²SCAN_eV": 1.86}], "in_r²SCAN": {"bader_charge_without_and_with_the_hole_e": [-1.35, -0.86], "correction_for_the_hole's_images_already_included_eV": 2.81}}], "agreement_of_the_functionals": {"shifts_whose_sign_they_agree_on": 8, "shifts_whose_sign_they_disagree_on": 0, "their_mean_span": "0.10 eV, or 4% of the shifts' mean size"}, "clean_face's_top_atoms'_binding_energies_in_r²SCAN_eV": ["O bonded to H, Ga and In, 2.7 Å deep: 535.99", "O bonded to H, Ga and In, 0.3 Å deep: 537.20", "Ga bonded to 4 O, 2.0 Å deep: 1121.90", "Ga bonded to 4 O, 2.5 Å deep: 1122.23", "Zn bonded to 4 O, 1.8 Å deep: 1026.25", "O bonded to H and Ga, 0.0 Å deep: 536.09", "O bonded to H and Ga, 0.4 Å deep: 536.46", "O bonded to H and 2 Zn, 1.8 Å deep: 536.45", "O bonded to H, In and Zn, 0.5 Å deep: 535.83", "Ga bonded to 5 O, 1.8 Å deep: 1122.26"], "structure": {"about": "In Å, with z along the outward normal. The atoms with lines are numbered, and the rest of the species and the slab's nearest atoms follow.", "cell_ang": [[10.829, 0.0, 0.0], [0.318, 10.751, 0.0], [0.0, 0.0, 23.0]], "atoms": ["B1 0.00 0.00 0.00", "Cl2 1.15 -1.36 -0.93", "Cl3 -0.29 -0.60 1.69", "Cl4 1.10 1.59 0.00", "Zn5 1.19 -0.21 -3.06", "O6 -1.11 0.19 -0.78", "Ga7 4.20 -1.23 -3.97", "O8 -1.56 3.30 0.60", "H -0.77 2.72 0.70", "H -2.34 2.67 0.55", "O 4.15 -3.09 -3.97", "O 3.04 0.02 -3.13", "O 0.30 -1.45 -4.24", "Zn -1.26 1.41 -2.27", "O 5.81 -0.50 -4.83", "Zn -3.05 -0.19 -0.56", "O 3.30 -1.04 -5.76", "O 5.19 -1.01 -2.23", "O 0.04 1.31 -3.75", "H -1.28 -1.46 -1.96", "In -1.22 4.73 -1.06", "H 3.41 0.65 0.55", "O -3.17 0.82 -2.33", "O -3.60 1.54 0.27", "Zn -0.57 0.18 -5.17", "Ga 4.14 0.44 -1.69", "H 3.60 -2.08 0.46", "O -1.78 -2.10 -2.48", "In 4.69 0.55 -6.36", "Zn 1.39 -1.65 -5.76", "Ga 5.67 -3.82 -4.70", "O -1.13 3.29 -2.48"]}, "run_times": ["the ground state of a slab in VASP, in PBEsol and then r²SCAN and then HSE06, with its answer to a field (109 atoms): 1,372 s on 16 vCPUs (AMD EPYC).", "a core hole of a slab in VASP, in PBEsol and then r²SCAN and then HSE06, 8 runs (109 atoms): 788 to 1,425 s each on 16 vCPUs (AMD EPYC)."]}